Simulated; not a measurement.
{"formula": "Y3Mg3AgZn2", "space_group": "P-62m", "property": "electric field gradients and quadrupole couplings", "method": {"name": "r²SCAN", "program": "dft", "known_error": "In our tests on 74 crystals, 83 quadrupole couplings of various elements lay typically 10% from the measured ones, and within 25% four times in five, though small ones can be far off."}, "notes": ["The gradients are for atoms at rest. Vzz is the tensor's principal value of largest size. A coupling is the size of eQVzz/h, for the isotope's tabulated quadrupole moment Q (Stone, IAEA, INDC(NDS)-0833, 2021)."], "caution": "Some of these results are doubtful; see the notes after them.", "structure": {"cell": {"a": 7.586, "c": 4.143}, "sites": [["Y", "3f", 0.4145, 0, 0], ["Mg", "3g", 0.7525, 0, 0.5], ["Ag", "1a", 0, 0, 0], ["Zn", "2d", "1/3", "2/3", 0.5]], "relaxed_in": "r²SCAN", "starting_structure": "a calculated one from the Open Quantum Materials Database"}, "values": {"sites": {"Y": {"Vzz_1e21_V_per_m2": 3.88, "asymmetry": 0.74}, "Mg": {"Vzz_1e21_V_per_m2": 0.13, "asymmetry": 0.24, "isotope": "25Mg", "quadrupole_coupling_size_MHz": 0.621, "highest_NQR_line_MHz": 0.184}, "Ag": {"Vzz_1e21_V_per_m2": 2.21, "asymmetry": 0.0}, "Zn": {"Vzz_1e21_V_per_m2": 1.32, "asymmetry": 0.0, "Vzz_axis": "along c", "isotope": "67Zn", "quadrupole_coupling_size_MHz": 3.89, "highest_NQR_line_MHz": 1.17}}}, "ground_state": {"method": "r²SCAN", "program": "dft", "energy_above_hull_meV_per_atom": 0, "magnetic_order": "none"}, "notes_on_the_results": {"notes": ["At Y, Mg and Ag, a coarser mesh of k-points may change the gradient by up to a quarter, or by 0.04 × 10²¹ V/m² where it is small."]}, "run_times": {"this_property": ["r²SCAN single point with electric field gradients (9 atoms, 2,420 k-points): 20 s on 16 vCPUs (AMD EPYC).", "r²SCAN single point with electric field gradients (9 atoms, 1,215 k-points): 39 s on 4 vCPUs (AMD EPYC).", "Together these used 7.9 vCPU-minutes."]}}